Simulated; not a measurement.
{"formula": "Sc8Ru2Au", "space_group": "Imm2", "property": "optical response and colour of a metal", "method": {"name": "r²SCAN", "program": "dft", "known_error": "In our tests on 21 metals, its reflectance near 633 nm missed the measured one by 4 percentage points in the median, but by 19 to 28 in copper, TiN and AuAl₂, and in an earlier test by 38 in VN."}, "notes": ["The spectrum is that of independent particles, without local fields or spin–orbit coupling. The free electrons' damping isn't calculated, but taken as 0.1 eV. The transitions between bands are smeared by 0.1 eV, and their lifetimes, which would smooth peaks and dips, are left out.", "A reflectance is a flat surface's at normal incidence, and the colour is that of its mirror reflection in daylight. They and ε are means over polarisations. The film is free-standing and has that mean ε, and the sunlight is AM1.5G. The sphere is far smaller than the wavelength, and a value for a range is a mean over photon energy. The dip is the lowest clear local minimum from 390 to 750 nm, and its place is only rough.", "The lowest plasmon is taken as the first energy at which ε₁ rises through zero with an ε₂ under 2, or under 5 if that zero is sharp. The strongest peak of energy loss can lie far higher. Over 8 eV ε₁ often grazes zero, so the plasmon can be many eV wide, and another zero could have counted. Its energy hasn't been tested against measurement."], "structure": {"cell": {"a": 4.806, "b": 14.636, "c": 6.425}, "sites": [["Sc", "2a", 0, 0, 0], ["Sc", "2b", 0, 0.5, 0.2099], ["Sc", "4d", 0, 0.1613, 0.6303], ["Sc", "4d", 0, 0.2089, 0.095], ["Sc", "4d", 0, 0.3883, 0.7751], ["Ru", "4d", 0, 0.3296, 0.3988], ["Au", "2a", 0, 0, 0.4177]], "relaxed_in": "r²SCAN", "starting_structure": "a calculated one from the Alexandria database"}, "values": {"unscreened_plasma_energy_of_free_electrons_eV": 1.7, "least_unscreened_plasma_energy_over_polarisations_eV": 1.11, "polarisation_of_plasmon_and_onset": "along a", "lowest_plasmon_eV": 12.55, "interband_onset_eV": null, "reflectance_percent": {"450 nm": 48, "550 nm": 50, "633 nm": 51, "650 nm": 52}, "permittivity_at_633_nm": {"ε1": 4.2, "ε2": 21}, "dip_in_reflectance": {"wavelength_nm": 460, "reflectance_percent": 48}, "interband_ε2": {"0.5 eV": 46, "0.75 eV": 24, "1 eV": 17, "1.25 eV": 24, "1.5 eV": 28, "2 eV": 20, "3 eV": 16, "5 eV": 6.4}, "colour_CIELAB": {"L*": 76, "a*": 1, "b*": 2, "C*": 2}, "sunlight_absorbed_by_an_opaque_piece_percent": 48, "daylight_through_a_10_nm_film_percent": 24, "width_of_hyperbolic_range_eV": 0.0, "absorption_of_a_small_sphere_in_water_um2_per_um3": {"400 to 700 nm": 13, "700 to 1350 nm": 4.1}, "mean_interband_ε2_from_800_to_2500_nm": 25}, "ground_state": {"method": "r²SCAN", "program": "dft", "energy_above_hull_meV_per_atom": 23, "magnetic_order": "none"}, "notes_on_the_results": {"notes": ["The free electrons' plasma energy is 1.70 eV (2.4 along a, 1.1 along b and 1.3 along c). The plasmon is given for light polarised along a, where the crystal conducts best. That polarisation's ε₁ first rises through zero at 0.69 eV, but with an ε₂ of 25 that is too damped to count as a plasmon. The lowest zero that is sharp, or has little loss, is the plasmon at 12.55 eV.", "Up to 8 eV, the mean ε₂ of the transitions between bands has a local peak of 28 at 1.5 eV. For light polarised along a, the ε₂ of the transitions between bands is already over 1 at 0.3 eV, the lowest energy that is looked at, so no onset is given. A clear window, in which it stays under 1 just above the plasmon, is looked for only where the plasmon lies under 5 eV.", "At 633 nm, depending on the polarisation, it reflects 49% along a, 54% along b and 51% along c, a contrast of 5 points.", "The absorption of a small sphere of it in water has no strong, clear peak between 0.5 and 5 eV, but rises to 84 μm² per μm³ by 5 eV. The sphere's plasmon needs ε₁ near −3.5 and a small ε₂.", "From 0.3 eV, the lowest energy that is looked at, to 0.69 eV, ε₁ is negative for one polarisation and positive for another, and that is the widest of several such stretches. But to count as hyperbolic it has to be larger in size than ε₂ in both, and no such range is 0.05 eV wide. Within that stretch it comes nearest at 0.33 eV, where ε is −42 + 92i along a, 42 + 88i along b and 32 + 72i along c."]}, "run_times": {"this_property": ["r²SCAN single point with independent-particle optics (11 atoms, 243 k-points, 186 bands, k·p interpolation between the k-points): 2.2 min on 4 vCPUs (AMD EPYC)."]}}